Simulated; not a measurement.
{"formula": "RhIrIn4", "space_group": "P4/mmm", "property": "plasma frequency and Fermi velocity", "method": {"name": "r²SCAN", "program": "The DFT code and BoltzTraP2 26.3.1", "known_error": "In our tests on 28 metals, its plasma frequencies missed the measured ones by 13% in the median and were mostly too high, most of all in the magnets Fe and FeSn, at 1.7 and 2.6 times the measured."}, "notes": ["BoltzTraP2 interpolated the bands from 384 irreducible k-points. The sums over the Fermi surface are at 300 K, without spin–orbit coupling. The plasma frequency is Drude's, unscreened. All electrons are taken to have one mean free path λ, which isn't calculated. Correlations that make electrons heavier are left out."], "structure": {"cell": {"a": 4.612, "c": 6.001}, "sites": [["Rh", "1a", 0, 0, 0], ["Ir", "1b", 0, 0, 0.5], ["In", "4i", 0, 0.5, 0.2492]], "relaxed_in": "r²SCAN", "starting_structure": "a calculated one from the Alexandria database"}, "values": {"plasma_frequency_eV": 5.98, "rms_fermi_velocity_1e5_m_per_s": 8.11, "resistivity_times_mean_free_path_1e-16_ohm_m2": 12.0, "lowest_plasma_frequency_eV": 4.44, "highest_plasma_frequency_eV": 6.61, "resistivity_times_mean_free_path_along_best_axis_1e-16_ohm_m2": 9.58, "resistivity_times_mean_free_path_along_worst_axis_1e-16_ohm_m2": 24.5}, "ground_state": {"method": "r²SCAN", "program": "dft", "energy_above_hull_meV_per_atom": 33, "magnetic_order": "none"}, "notes_on_the_results": {"notes": ["The plasma frequency is 6.61 eV in the ab plane and 4.44 along c, with a root mean square of 5.98. On their own k-mesh, these sums have 0.44 states per eV and atom at the Fermi level.", "The resistivity times λ is 9.58 × 10⁻¹⁶ Ω m² in the ab plane and 24.5 along c, with a harmonic mean of 12.0."]}, "run_times": {"this_property": ["r²SCAN single point with band energies, 2 runs (6 atoms, 360 k-points): 11 s (bands at 164 k-points) and 13 s (bands at 70 k-points) on 4 vCPUs (AMD EPYC).", "r²SCAN single point with band energies, 3 runs (6 atoms, 360 k-points): from 8 s (bands at 384 k-points) to 10 s (bands at 320 k-points) on 16 vCPUs (AMD EPYC), summing to 26 s.", "BoltzTraP2, band interpolation and Boltzmann transport, 3 runs (6 atoms, 6 bands): from 12 s (164 irreducible k-points) to 17 s (70 irreducible k-points) on 4 vCPUs (AMD EPYC), summing to 41 s.", "Together these used 11 vCPU-minutes."]}}